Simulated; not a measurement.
{"formula": "Ba2NdRuO6", "space_group": "C2/m", "property": "surface energy and band edges", "of": {"face": "(1 0 0)", "terminations": ["O, with 2 Ba at 0.18 Å beneath it as cut", "2 O, with NdRu at 0.19 Å beneath it as cut"]}, "method": {"name": "r²SCAN on a slab, with HSE06 for the band edges that are marked so", "program": "our DFT code", "known_error": "Magnets with a gap are untested, and on ten faces of other crystals ionisation energies were on average 0.8 eV too low in r²SCAN and 0.4 eV off in HSE06, and up to 1.7 and 1.1 too low."}, "notes": ["The slab was started in the crystal's magnetic order, and no other was tried at the face.", "The band edges are the crystal's own, and leave out the face's states in the gap, which either side may hold.", "The moments are sizes, for each element's outermost atoms, however deep those lie. Each is within a sphere whose radius is about 0.4 of its atom's shortest bond, so a change in that bond at the face changes the value by that alone.", "The cut breaks 22.1 Ba–O (2.86 to 3.18 Å), 2.8 Nd–O (2.32 Å) and 2.8 Ru–O (1.96 Å) bonds per nm², for the two new faces together.", "The slab's two sides differ, so its energy and stress are their means, and any pair of numbers is in the order of the terminations.", "The slab's atoms weren't shaken in DFT, so any distortion that orders the orbitals at the face may have been missed. In our tests with a U on six faces whose ions have a choice of orbitals, shaking lowered two surface energies, by 12 and 23%.", "The band edges leave out the 4f levels of Nd, which may really lie in the gap and set the ionisation energy or the affinity.", "The slab is bare and stoichiometric. A learned potential (PET-OMat) chose its cut and starting positions, from which r²SCAN relaxed it, with its middle held. A reconstruction may have been missed.", "The remaining notes are on the crystal's structure and ground state.", "Nd is calculated as trivalent, with its 4f electrons held in the core, so their moment and levels are left out. Its PAW file is pslibrary's, regenerated with an added f projector that was set by agreement with VASP.", "r²SCAN can choose the wrong magnetic order, or give one to a crystal that really has none."], "caution": "The crystal's structure or ground state is in some doubt; see the notes after the results.", "structure": {"cell": {"a": 10.4, "b": 5.999, "c": 6.043, "beta": 125.31}, "sites": [["Ba", "4i", 0.2487, 0, 0.7468], ["Nd", "2a", 0, 0, 0], ["Ru", "2d", 0, 0.5, 0.5], ["O", "4i", 0.2716, 0, 0.228], ["O", "8j", 0.0227, 0.2699, 0.2951]], "relaxed_in": "r²SCAN", "starting_structure": "a calculated one from the Materials Project", "slab": {"atoms": 100, "thickness_A": 21.2, "surface_cell": {"a": 8.52, "b": 8.52, "gamma": 90.4}}}, "values": {"mean_surface_energy_J_per_m2": 1.0, "ionisation_energy_eV": [3.44, 4.55], "electron_affinity_eV": [2.38, 3.49], "ionisation_energy_hse06_eV": [4.41, 5.48], "electron_affinity_hse06_eV": [2.07, 3.15], "filled_surface_states_above_valence_top_eV": 0.39, "mean_tensile_surface_stress_averaged_over_directions_N_per_m": 1.0, "outer_atoms_move_out_from_slab_middle_A": [{"O": -0.04}, {"O": -0.23}], "moment_within_spheres_of_topmost_atoms_μB": [{"Ru": 1.56}, {"Ru": 1.36}], "their_moment_within_spheres_in_the_crystal_μB": [{"Ru": 1.6}, {"Ru": 1.6}]}, "ground_state": {"method": "r²SCAN", "program": "our DFT code", "energy_above_hull_meV_per_atom": 0, "magnetic_order_without_4f_moments": "antiferromagnetic"}, "notes_on_the_results": {"notes": ["The remaining notes are on the crystal's structure and ground state.", "Without a U, the gap in r²SCAN of a compound with moments on an open d shell can be several times too narrow.", "The ground state leaves out spin–orbit coupling, which is strong on Ru, and can change or remove the moments, and with them the order and any gap."]}, "run_times": {"this_property": ["The learned potential PET-OMat, first guess at the structure, which DFT may not use (20 atoms): 9 s on 4 vCPUs (AMD EPYC).", "The learned potential PET-OMat, screening and relaxations of candidate slabs, 3 runs (at most 96 atoms): from 89 s (1 face) to 4.3 min (12 faces) on 16 vCPUs (Intel Xeon), summing to 7.7 min.", "Our DFT code, r²SCAN single point, 16 runs (spin-polarised): from 11 s (20 atoms, 48 k-points) to 4.1 min (60 atoms, 25 k-points, cell with vacuum) on 16 vCPUs, summing to 24 min.", "Our DFT code, r²SCAN relaxation in a fixed cell, 6 runs (spin-polarised, cell with vacuum): from 64 s (40 atoms, 9 k-points, 6 steps) to 4.9 min (100 atoms, 12 k-points, 5 steps) on 16 vCPUs (AMD EPYC), summing to 16 min.", "Our DFT code, r²SCAN single point with band energies, 4 runs (spin-polarised): from 6 s (20 atoms, 24 k-points, bands at 1 k-point) to 7.6 min (100 atoms, 16 k-points, bands at 20 k-points, cell with vacuum) on 16 vCPUs, summing to 18 min.", "Our DFT code, HSE06 single point with band energies (20 atoms, 24 k-points, bands at 4 k-points, spin-polarised): 6.5 min on 16 vCPUs (Intel Xeon).", "Our DFT code, HSE06 single point (40 atoms, 9 k-points, spin-polarised, cell with vacuum): 45 min on 16 vCPUs (AMD EPYC).", "Our DFT code, HSE06 single point (60 atoms, 4 k-points, spin-polarised, cell with vacuum): 51 min on 32 vCPUs (AMD EPYC).", "Our DFT code, HSE06 single point, unfinished (60 atoms, 6 k-points, spin-polarised, cell with vacuum): 5.0 h on 16 vCPUs (Intel Xeon).", "Together these used 139 vCPU-hours.", "These runs were for 3 cuts of its faces together."]}}